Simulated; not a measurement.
{"formula": "FeHP2O7", "space_group": "P2_1/c", "property": "relaxed structure and formation energy", "method": {"name": "r²SCAN+U (U = 2.5 eV on Fe)", "program": "dft", "known_error": "On oxides and halides with a U in our tests, it missed measured formation enthalpies by 0.03 eV per atom and volumes by 1% on average. Its competing phases and elements may have used one too. Put on one zero, their energies agreed within 0.13 meV per atom in nine of ten, but about one magnetic run in fifty ended in another state."}, "notes": ["A learned potential took the relaxation's first steps, and DFT finished it. No distortion of lower symmetry was looked for, except any that an order of spins or orbitals brings, so the crystal may be unstable against one.", "The hull is built from a list of measured and predicted phases of these elements, in the same method. Most of those were relaxed by a learned potential and then loosely by DFT, which in a few left the potential's cell as it was.", "The energies of the metals with a U, and of O₂, F₂ and Cl₂, each have a shift that is fitted to measured formation enthalpies.", "A label such as P1 counts that element's sites, in the structure's order.", "The formation energy is relative to Fe's fitted energy, H₂ molecules, black P (measured enthalpies usually start from red P or else from white P, which lies higher) and O₂'s fitted energy.", "Our list of phases has no other structure of this formula, so none was compared.", "In our tests on oxides, the gap in r²SCAN with a U missed measured ones by 0.5 eV on average, and was about as often too wide as too narrow.", "r²SCAN+U can choose the wrong magnetic order, or give one to a crystal that really has none."], "values": {"formation_energy_eV_per_atom": -2.138, "energy_above_hull_meV_per_atom": 0, "band_gap_eV": 2.82, "gap_is_direct": false, "least_direct_gap_eV": 2.87, "density_g_per_cm3": 3.07, "volume_Å3_per_atom": 11.34, "magnetic_order": "antiferromagnetic", "kind_of_order_is_decided_in_this_method": true, "net_moment_μB_per_formula_unit": 0.0, "dimensions_of_bonding": 3, "is_polar": false, "nearest_neighbours_Å": {"H–O": 1.0, "P–O": 1.5, "Fe–O": 1.93}, "neighbours": {"Fe": "6 O at 1.93 to 2.16 Å [FeO₆ octahedron, uneven bonds, angles 77 to 95°]", "H": "1 O at 1.00 Å, facing 1 O at 1.63 Å (O–H···O 174°)", "P1 and P2": "4 O at 1.50 to 1.61 Å", "O1, O2, O3 and O7": "1 P at 1.50 to 1.53 Å and 1 Fe at 1.93 to 1.98 Å (P–O–Fe 133 to 148°)", "O4": "1 P at 1.55 Å and 2 Fe at 2.12 and 2.16 Å", "O5": "2 P at 1.58 and 1.61 Å (129° apart)", "O6": "1 H at 1.00 Å and 1 P at 1.54 Å"}, "shortest_distances_of_other_pairs_Å": {"Fe–Fe": 3.34}, "lowest_mixture_of_other_formulas": [{"formula": "FeH2P3O10", "space_group": "P2_1/c", "share_of_atoms": 0.727, "formation_energy_eV_per_atom": -2.098, "structure_is_from": "the Materials Project"}, {"formula": "FePO4", "space_group": "P-1", "share_of_atoms": 0.273, "formation_energy_eV_per_atom": -2.197, "structure_is_from": "the Materials Project"}], "energy_above_that_mixture_meV_per_atom": -13}, "structure": {"cell": {"a": 4.884, "b": 12.829, "c": 8.774, "beta": 114.86}, "sites": [["Fe", "4e", 0.09, 0.1248, 0.4934], ["H", "4e", 0.4391, 0.1744, 0.0996], ["P", "4e", 0.2202, 0.6718, 0.7495], ["P", "4e", 0.4045, 0.0415, 0.2482], ["O", "4e", 0.0279, 0.1469, 0.6974], ["O", "4e", 0.1395, 0.7471, 0.1131], ["O", "4e", 0.1807, 0.0927, 0.2998], ["O", "4e", 0.2861, 0.5226, 0.1029], ["O", "4e", 0.2849, 0.5687, 0.6663], ["O", "4e", 0.4355, 0.0968, 0.1007], ["O", "4e", 0.4813, 0.1992, 0.6023]], "relaxed_in": "r²SCAN+U (U = 2.5 eV on Fe)", "before_relaxation": {"source": "a calculated one from the Materials Project", "space_group": "P2_1/c", "cell": {"a": 4.965, "b": 12.922, "c": 8.956, "beta": 114.81}, "sites": [["Fe", "4e", 0.0901, 0.1247, 0.4928], ["H", "4e", 0.436, 0.1739, 0.1018], ["P", "4e", 0.2247, 0.6734, 0.7536], ["P", "4e", 0.4073, 0.0403, 0.2507], ["O", "4e", 0.0152, 0.1483, 0.6895], ["O", "4e", 0.1373, 0.7464, 0.1176], ["O", "4e", 0.1903, 0.0913, 0.3056], ["O", "4e", 0.282, 0.5213, 0.105], ["O", "4e", 0.287, 0.5701, 0.6703], ["O", "4e", 0.431, 0.0955, 0.1032], ["O", "4e", 0.4754, 0.2021, 0.6035]]}}, "notes_on_the_results": {"notes": ["Through its 6 O, Fe shares an edge with 1 Fe, and corners with 6 P. Through its 4 O, each P shares corners with 3 Fe and 1 P (P–O–P 129°).", "The FePO₄ in the mixture lies 17 meV per atom below a measured form, which is in space group P3_121 (COD 1518115).", "The relaxed crystal is itself among the listed phases, one from the Materials Project, and the Materials Project or the COD lists a sample in its space group.", "Occupations of the d shells' natural orbitals, out of 1 for each spin, with U = 2.5 eV on Fe: Fe, majority 1.00, 0.99 × 4 and minority 0.23, 0.20, 0.10, 0.08 × 2.", "The band gap is indirect, from Γ to the zone-boundary point k = (0.5, 0, 0). The least direct gap lies at Γ. Here k is in the reciprocal axes of the conventional cell."]}, "run_times": {"relaxation_and_ground_state": ["The learned potential PET-OMat, first guess at the structure, which DFT may not use (44 atoms): 16 s on 4 vCPUs (AMD EPYC).", "r²SCAN+U single point, 19 runs (spin-polarised): from 11 s (44 atoms, 20 k-points) to 98 s (44 atoms, 105 k-points) on 16 vCPUs (AMD EPYC), summing to 8.0 min.", "r²SCAN+U single point (44 atoms, 20 k-points, light settings): 20 s on 4 vCPUs (AMD EPYC).", "r²SCAN+U relaxation (44 atoms, 20 k-points, spin-polarised, 9 steps): 51 s on 16 vCPUs (AMD EPYC).", "r²SCAN+U single point with band energies, 2 runs (44 atoms, 105 k-points, spin-polarised): 1.8 min (bands at 27 k-points) and 2.4 min (bands at 79 k-points) on 16 vCPUs (AMD EPYC).", "Together these used 3.5 vCPU-hours."]}}